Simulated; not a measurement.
{"formula": "Sb2O3", "space_group": "Pccn", "property": "Seebeck coefficient against doping and temperature", "of": {"carriers": "electrons"}, "method": {"name": "Boltzmann equation at a constant relaxation time, on HSE06's bands with spin–orbit coupling, as our own script fitted them to its levels and r²SCAN's", "program": "The DFT code and BoltzTraP2 26.3.1", "known_error": "In our only tests with gaps over 1 eV in r²SCAN, on three oxides and TiCoSb, whose gaps reach 2.2 eV, it fell short of all 14 measured coefficients, typically by a third. Our checks add no k-points between the lines that a note describes, so a value can occasionally be off by several times what they show, above all where many bands cross near an edge, as in a supercell."}, "notes": ["Each mass is that of one parabolic band with as many electrons and the same conductivity or Seebeck coefficient.", "The values without an axis are for grains of all orientations side by side.", "While one sign of carrier conducts, the coefficient depends on how the relaxation time changes with energy, and not on its length. The second set of values has scattering in proportion to the density of states, which in doped crystals missed measurements by more, nearly always falling short, and sometimes had the wrong sign.", "Doping only moves the Fermi level in the static crystal's bands, which is crude at 10²¹ per cm³. Phonon drag and polarons are left out, and whether the crystal can be so doped or so heated isn't calculated.", "The remaining notes are on the crystal's structure and ground state.", "The gap in r²SCAN is typically 20 to 30% too narrow, by our tests."], "caution": "The crystal's structure or ground state is in some doubt; see the notes after the results.", "structure": {"cell": {"a": 5.029, "b": 12.519, "c": 5.438}, "sites": [["Sb", "8e", 0.0465, 0.1274, 0.1786], ["O", "4c", 0.25, 0.25, 0.5247], ["O", "8e", 0.152, 0.0592, 0.8567]], "relaxed_in": "r²SCAN", "starting_structure": "a measured one from the Crystallography Open Database"}, "values": {"net_doping_per_cm3": [1e+18, 1e+19, 1e+20, 1e+21], "seebeck_coefficient_microvolt_per_K": {"300 K": [-431, -245, -106, -30], "600 K": [-553, -358, -182, -65], "900 K": [-622, -424, -237, -97]}, "seebeck_coefficient_with_scattering_by_density_of_states_microvolt_per_K": {"300 K": [-344, -162, -53, 5], "600 K": [-463, -270, -111, -4], "900 K": [-532, -336, -157, -21]}, "seebeck_coefficient_by_axis_microvolt_per_K": {"a": {"300 K": [-432, -244, -105, -28], "600 K": [-551, -356, -180, -59], "900 K": [-618, -421, -233, -90]}, "b": {"300 K": [-415, -231, -99, -20], "600 K": [-539, -345, -172, -48], "900 K": [-605, -408, -222, -74]}, "c": {"300 K": [-460, -269, -114, -41], "600 K": [-573, -376, -195, -83], "900 K": [-644, -446, -258, -120]}}, "conductivity_over_relaxation_time_1e18_per_ohm_m_s": {"300 K": [0.056, 0.55, 4.7, 35], "600 K": [0.049, 0.48, 4.5, 34], "900 K": [0.043, 0.43, 4.2, 32]}, "conductivity_over_relaxation_time_by_axis_1e18_per_ohm_m_s": {"a": {"300 K": [0.059, 0.57, 4.9, 36], "600 K": [0.05, 0.5, 4.6, 34], "900 K": [0.045, 0.44, 4.2, 31]}, "b": {"300 K": [0.07, 0.66, 5.2, 32], "600 K": [0.054, 0.53, 4.7, 30], "900 K": [0.045, 0.45, 4.2, 28]}, "c": {"300 K": [0.04, 0.41, 4.2, 39], "600 K": [0.041, 0.41, 4.1, 39], "900 K": [0.041, 0.41, 4.0, 38]}}, "fermi_level_above_the_conduction_band_bottom_eV": {"300 K": [-0.06, 0.01, 0.11, 0.37], "600 K": [-0.19, -0.06, 0.08, 0.36], "900 K": [-0.34, -0.16, 0.03, 0.33]}, "conductivity_mass_in_electron_masses": {"300 K": [0.5, 0.52, 0.59, 0.8], "600 K": [0.58, 0.59, 0.62, 0.82], "900 K": [0.65, 0.65, 0.68, 0.87]}, "seebeck_mass_in_electron_masses": {"300 K": [0.62, 0.65, 0.83, 1.0], "600 K": [0.79, 0.8, 0.88, 1.1], "900 K": [0.9, 0.9, 0.95, 1.2]}, "highest_power_factor_over_relaxation_time_1e10_W_per_m_K2_s": {"300 K": 5.5, "600 K": 17, "900 K": 31}, "doping_at_that_power_factor_per_cm3": {"300 K": 2e+20, "600 K": 3e+20, "900 K": 5e+20}, "seebeck_coefficient_at_that_power_factor_microvolt_per_K": {"300 K": -82, "600 K": -123, "900 K": -126}, "with_a_coefficient_of_at_least_100_microvolt_per_K": {"highest_power_factor_over_relaxation_time_1e10_W_per_m_K2_s": {"300 K": 5.3}, "doping_at_that_power_factor_per_cm3": {"300 K": 1e+20}, "seebeck_coefficient_at_that_power_factor_microvolt_per_K": {"300 K": -101}}, "gap_of_these_bands_eV": 3.18}, "ground_state": {"method": "r²SCAN", "program": "dft", "energy_above_hull_meV_per_atom": 0, "magnetic_order": "none"}, "notes_on_the_results": {"notes": ["The bands are r²SCAN's, corrected by a fit to HSE06's own levels at 48 k-points. Near the edges the fit misses a point that is left out of it by about 8 meV, on average.", "The bands have a gap of 3.18 eV, against a gap of 2.65 eV in r²SCAN with spin–orbit coupling.", "The sums count the calculated bands' states within 1.2 eV of the band edges, with BoltzTraP2's limit on the Fermi function's argument (fd._FD_XMAX) set to 60. For the second set, our script finds the mean squared velocity at each energy in bins of 0.005 meV, on up to eight randomly shifted k-meshes.", "BoltzTraP2 interpolated the bands from 473 k-points that symmetry leaves distinct, and misses further points near the edges by about 1 meV. The crystal's lattice planes lie up to 12.5 Å apart, so each k-point near a band edge was put on a line of 16 across the zone, at right angles to those planes. As a check, the sums were repeated with lines of half as many, and with a Fourier series that is smoother from one line to the next, each time with other random shifts. That changes the given tables of Seebeck coefficients and conductivities by 2% or less, with a coefficient's size taken as at least 86 μV/K and at most 500.", "The highest power factor is sought among the dopings of 10¹⁷ to 10²¹ per cm³ that give the coefficient the carriers' own sign, and leave the Fermi level within 0.5 eV of the gap. At 300 K its coefficient is under 100 μV/K in size, so the carriers' own conduction of heat would leave a poor thermoelectric.", "The remaining notes are on the crystal's structure and ground state.", "The crystal's relaxation moved far from the starting structure."]}, "run_times": {"this_property": ["r²SCAN+SOC single point with band energies, 10 runs (20 atoms, 36 k-points): from 13 s (bands at 6 k-points) to 4.0 min (bands at 75 k-points) on 16 vCPUs, summing to 12 min.", "Gaussian-process model of a hybrid's correction to the bands, 4 runs: 1 to 2 s each on 4 vCPUs (Intel Xeon), summing to 5 s.", "HSE06+SOC single point with band energies, 4 runs (20 atoms, 12 k-points, light settings): from 1.7 min (bands at 9 k-points) to 2.6 min (bands at 12 k-points) on 32 vCPUs (AMD EPYC), summing to 8.6 min.", "BoltzTraP2, band interpolation and Boltzmann transport, 3 runs (20 atoms, 8 bands): from 15 s (256 irreducible k-points) to 17 s (473 irreducible k-points) on 4 vCPUs (AMD EPYC), summing to 49 s.", "Together these used 7.8 vCPU-hours."]}}